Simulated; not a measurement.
{"formula": "Cu4O(AsO4)2", "space_group": "Pnma", "property": "refractive index and optical absorption", "method": {"name": "r²SCAN by independent particles, moved to HSE06's gap, without excitons, local fields, phonons or spin–orbit coupling", "program": "dft", "known_error": "We have no test on magnets, and in our tests on 54 other crystals with direct gaps over 1.2 eV, it missed the refractive index measured below the gap by 3% on average."}, "notes": ["The onsets share the error of HSE06's gap. In our tests on nine magnetic oxides of copper, HSE06's gap was always wider than the measured one, by 1.4 eV on average.", "Coordinates of k are in the reciprocal axes of the conventional cell.", "The remaining notes are on the crystal's structure and ground state.", "r²SCAN can choose the wrong magnetic order, or give one to a crystal that really has none."], "caution": "Some of these results are doubtful; see the notes after them.", "structure": {"cell": {"a": 8.241, "b": 6.384, "c": 13.897}, "sites": [["Cu", "4c", 0.0797, 0.25, 0.0875], ["Cu", "4c", 0.3653, 0.25, 0.9484], ["Cu", "8d", 0.1456, 0.0062, 0.6555], ["As", "4c", 0.1586, 0.25, 0.4113], ["As", "4c", 0.5016, 0.25, 0.6564], ["O", "4c", 0.0988, 0.25, 0.5293], ["O", "4c", 0.1134, 0.25, 0.7398], ["O", "4c", 0.1315, 0.25, 0.9375], ["O", "4c", 0.3118, 0.25, 0.0887], ["O", "4c", 0.3564, 0.25, 0.3941], ["O", "8d", 0.0865, 0.0255, 0.3597], ["O", "8d", 0.1179, 0.5355, 0.1491]], "relaxed_in": "r²SCAN", "starting_structure": "a measured one from the Crystallography Open Database"}, "values": {"refractive_index_at_long_wavelengths": 1.95, "electronic_permittivity": 3.8, "refractive_index_at_589_nm": 2.02, "refractive_index_at_589_nm_by_polarisation": {"along a": 2.11, "along b": 2.02, "along c": 1.93}, "birefringence_at_long_wavelengths": 0.164, "birefringence_at_589_nm": 0.186, "abbe_number": 16, "onset_of_direct_absorption_at_1_per_μm_eV": 3.49, "onset_above_band_gap_eV": 0.05, "onset_of_direct_absorption_at_10_per_μm_eV": 3.56, "direct_absorption_at_589_nm_per_μm": 0, "efficiency_of_an_ideal_solar_cell_0.5_μm_thick_by_direct_absorption_percent": 1.3}, "ground_state": {"method": "r²SCAN", "program": "dft", "energy_above_hull_meV_per_atom": 13, "magnetic_order": "antiferromagnetic", "kind_of_order_is_decided_in_this_method": false}, "notes_on_the_results": {"notes": ["Every transition is moved up by 2.38 eV, which makes the least direct gap 3.49 eV, as in HSE06. The band gap in HSE06 is 3.45 eV, and without phonons nothing is absorbed between the two.", "The transition across r²SCAN's least direct gap, at the zone-boundary point k = (0.5, 0, 0), is forbidden or nearly so: its Kane energy 2|p|²/m is under 0.01 eV. No transition at that point up to 3.0 eV higher has a mean Kane energy of 1 eV. But absorption is strong just above that gap, so the transition across the least direct gap doesn't describe the edge.", "The polarisations' onsets lie close together: their spread, from where one reaches 1 per μm to where all do, is 0.01 eV.", "Up to 10 eV, the mean ε₂, smoothed by 0.1 eV, has peaks of 2.7 at 4.1 eV, 2.2 at 5.1 eV and 2.6 at 7.8 eV.", "The shift exceeds the gap that it corrects, so the strength of the absorption near the edge is uncertain. Where that absorption is strong, the index is uncertain too, even at long wavelengths. In a magnet one shift for all transitions is crude, and those within an ion's own shell, which colour many such crystals, are missing. Its magnetic order, with its orbitals, has less symmetry than the given structure, and so adds to any difference between polarisations. Domains, or warmth, would average that part out. Local fields, which are strong in a molecule or a molecular ion, would lower the index most along its bonds, and can halve the birefringence.", "The order of its spins splits polarisations that the given structure makes alike, so the spread of the onsets is unsure, and the birefringence may owe something to that order.", "The remaining notes are on the crystal's structure and ground state.", "The magnetic order is undecided, since the lowest states are too close to rank with confidence.", "In its magnetic order, a distortion shifts atoms by up to 0.08 Å, which is averaged out in the structure that is given.", "Without a U, the gap in r²SCAN of a compound with moments on an open d shell can be several times too narrow."]}, "run_times": {"this_property": ["HSE06 single point with band energies (60 atoms, 6 k-points, bands at 7 k-points, spin-polarised): 3.2 min on 32 vCPUs (AMD EPYC).", "r²SCAN single point with independent-particle optics (60 atoms, 60 k-points, 30-point k-mesh for the optics, 484 bands, k·p interpolation between the k-points, spin-polarised): 7.1 min on 16 vCPUs (AMD EPYC).", "r²SCAN single point with independent-particle optics (60 atoms, 60 k-points, 1 k-point for the optics, 74 empty bands, spin-polarised): 13 min on 16 vCPUs (AMD EPYC).", "Together these used 7.1 vCPU-hours."]}}